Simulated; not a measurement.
{"formula": "Mg2TaAl5", "space_group": "I4/mmm", "property": "Bader charges", "method": {"name": "r²SCAN, with Bader's analysis of the density", "program": "our DFT code", "known_error": "In our tests on over 100 crystals, our DFT code's and VASP's mean charges of an element differed by 0.01 e in the median, and by about 0.3 e at most, in perchlorates, where our DFT code's match a calculation with all the electrons."}, "notes": ["Sites are numbered by element in the order of the structure's list, and are given only where an element's atoms differ by 0.05 e or more.", "A Bader charge is not an oxidation state: in a salt it's usually smaller, and in an alloy it also counts how the atoms share the space.", "Our own script averages the atoms' charges, and gives any maximum of the density on a bond between two like atoms of a non-metal or metalloid to those atoms.", "Electrons between the atoms, as in an electride, count as an atom's unless the density has a maximum there.", "The values leave out spin–orbit coupling."], "structure": {"cell": {"a": 3.938, "c": 17.537}, "sites": [["Mg", "4e", 0, 0, 0.2533], ["Ta", "2a", 0, 0, 0], ["Al", "2b", 0, 0, 0.5], ["Al", "8g", 0, 0.5, 0.1189]], "relaxed_in": "r²SCAN", "starting_structure": "a calculated one from the Alexandria database"}, "values": {"mean_charges_e": {"Mg": 1.48, "Ta": -0.9, "Al": -0.41}, "charges_of_unlike_sites_e": {"Al1": 0.34, "Al2": -0.6}, "mean_basin_volumes_Å3": {"Mg": 6.6, "Ta": 23.5, "Al": 19.9}}, "ground_state": {"method": "r²SCAN", "program": "our DFT code", "energy_above_hull_meV_per_atom": 96, "magnetic_order": "none"}, "run_times": {"this_property": ["Our DFT code, r²SCAN single point with Bader charges (8 atoms, 675 k-points): 59 s on 4 vCPUs (Intel Xeon)."]}}